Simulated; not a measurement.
{"formula": "LaGeSbO6", "space_group": "P312", "property": "elastic stiffness", "method": {"name": "r²SCAN, from the stresses under strains of about 1% with the atoms relaxed, at 0 K", "program": "dft", "known_error": "In our tests of r²SCAN on semiconductors and insulators without moments, the bulk modulus was typically 6% from the measured one (167 crystals), and the shear modulus 4%, mostly too high (57)."}, "notes": ["The constants are the independent ones, in Voigt's notation, with x along a and y in the plane of a and b.", "The first three moduli are a polycrystal's, as Hill's means of Reuss's and Voigt's bounds, and they give the sound speeds and the Debye temperature. The hydrostatic bulk modulus is a single crystal's, in the limit of zero pressure. The minimum conductivity is Cahill's estimate of what vibrations alone would carry in the same solid fully disordered, at high temperature, and isn't the crystal's.", "An elastically stable crystal can still have unstable vibrations.", "The values leave out spin–orbit coupling.", "The remaining notes are on the crystal's structure and ground state.", "The gap in r²SCAN is typically 20 to 30% too narrow, by our tests."], "structure": {"cell": {"a": 5.127, "c": 5.246}, "sites": [["La", "1a", 0, 0, 0], ["Ge", "1d", "1/3", "2/3", 0.5], ["Sb", "1f", "2/3", "1/3", 0.5], ["O", "6l", 0.0116, 0.3803, 0.2933]], "relaxed_in": "r²SCAN", "starting_structure": "a calculated one, made by putting other elements into a structure from the Materials Project or the Crystallography Open Database and relaxing it with the learned potential PET-OMat"}, "values": {"bulk_modulus_GPa": 154, "shear_modulus_GPa": 64.1, "young_modulus_GPa": 169, "poisson_ratio": 0.32, "elastically_stable": true, "elastic_constants_GPa": {"C11": 288, "C12": 134, "C13": 96.2, "C33": 195, "C44": 61.0, "C15": 28.1}, "density_g_per_cm3": 5.97, "hydrostatic_bulk_modulus_GPa": 149, "bulk_modulus_bounds_GPa": [149, 158], "shear_modulus_bounds_GPa": [58.6, 69.5], "universal_anisotropy_index": 0.99, "bulk_over_shear_modulus": 2.4, "young_moduli_along_x_y_z_GPa": [184, 184, 151], "linear_compressibilities_along_x_y_z_per_TPa": [1.55, 1.55, 3.6], "longitudinal_sound_speed_km_per_s": 6.33, "transverse_sound_speed_km_per_s": 3.28, "mean_sound_speed_km_per_s": 3.67, "debye_temperature_K": 461, "minimum_lattice_thermal_conductivity_W_per_m_K": 1.3}, "ground_state": {"method": "r²SCAN", "program": "dft", "energy_above_hull_meV_per_atom": 0, "magnetic_order": "none"}, "run_times": {"this_property": ["r²SCAN relaxation in a fixed cell for the elastic constants, 5 runs (9 atoms, 6×6×6 k-mesh): from 12 s (1 step) to 66 s (5 steps) on 4 vCPUs, summing to 3.5 min."]}}